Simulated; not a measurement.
{"formula": "Li4GaAl3O8", "space_group": "R-3m", "property": "Bader charges", "method": {"name": "r²SCAN, with Bader's analysis of the density", "program": "our DFT code", "known_error": "In our tests on over 100 crystals, our DFT code's and VASP's mean charges of an element differed by 0.01 e in the median, and by about 0.3 e at most, in perchlorates, where our DFT code's match a calculation with all the electrons."}, "notes": ["Sites are numbered by element in the order of the structure's list, and are given only where an element's atoms differ by 0.05 e or more.", "A Bader charge is not an oxidation state: in a salt it's usually smaller, and in an alloy it also counts how the atoms share the space.", "Our own script averages the atoms' charges, and gives any maximum of the density on a bond between two like atoms of a non-metal or metalloid to those atoms.", "The remaining notes are on the crystal's structure and ground state.", "The gap in r²SCAN is typically 20 to 30% too narrow, by our tests."], "structure": {"cell": {"a": 5.653, "c": 14.229}, "sites": [["Li", "3a", 0, 0, 0], ["Li", "9e", 0.5, 0, 0], ["Ga", "3b", 0, 0, 0.5], ["Al", "9d", 0.5, 0, 0.5], ["O", "6c", 0, 0, 0.2385], ["O", "18h", 0.1623, 0.8377, 0.0939]], "relaxed_in": "r²SCAN", "starting_structure": "a calculated one from the Alexandria database"}, "values": {"mean_charges_e": {"Li": 0.9, "Ga": 1.97, "Al": 2.58, "O": -1.66}, "charges_of_unlike_sites_e": {"O1": -1.74, "O2": -1.64}, "mean_basin_volumes_Å3": {"Li": 2.9, "Ga": 6.6, "Al": 3.1, "O": 13.0}}, "ground_state": {"method": "r²SCAN", "program": "our DFT code", "energy_above_hull_meV_per_atom": 18, "magnetic_order": "none"}, "run_times": {"this_property": ["Our DFT code, r²SCAN single point with Bader charges (16 atoms, 7×7×7 k-mesh): 15 s on 4 vCPUs (Intel Xeon)."]}}